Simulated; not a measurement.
{"formula": "Sr(IO3)2·H2O", "space_group": "C2/c", "property": "orbital make-up of the electronic states", "method": {"name": "r²SCAN, with Löwdin's projections of the states", "program": "our DFT code", "known_error": "In our tests on 61 crystals, our DFT code and VASP agreed within 0.05 eV on a centre and 1 point on a share nine times in ten, but another choice of orbitals often changes a share by 10 to 60% of itself, and typically moves a centre by 0.1 eV, or by 0.3 for an early metal's d and 0.7 for a metal's p."}, "notes": ["Our DFT code projects the states on free atoms' orbitals, made orthogonal by Löwdin's method, and our own script averages over energy, so counts and shares are approximate.", "A shell's centre is the mean energy of the middle 80% of its filled states, over all its element's atoms, and its marks are the means around their 10% and 90% points. Its count includes its share of the bonds, so a formally empty shell has one too.", "What a shell has below the lowest energy that is counted, as in the 2s bands of N, O and F, is left out, so its count can be short.", "Energies are from the valence-band top, and states are counted down to −12 eV. A shell may have gaps between its marks, so its centre is a mean and needn't be a level. Weight in a distant band can pull a mark far out, and the centre too.", "The shares of the highest filled and the lowest empty state are means over any states that are degenerate with them. Those within 0.3 eV can differ, since a flatter band nearby can outweigh that state.", "The rest of the states lies in shells that aren't named, such as most elements' outer s, or in no orbital, as between the atoms. Most metals' empty p shells aren't projected on, so their neighbours' counts and shares take in part of that weight.", "The empty d shell of Sr is projected on for the shares, and not for the counts.", "The d shell of Sr is wide enough to take in part of the neighbours' states, so its weight in the filled states can be too high.", "These states are calculated without spin–orbit coupling, which would split I 5p.", "The remaining notes are on the crystal's structure and ground state.", "The gap in r²SCAN is typically 20 to 30% too narrow, by our tests."], "structure": {"cell": {"a": 13.26, "b": 7.738, "c": 8.906, "beta": 133.09}, "sites": [["Sr", "4e", 0, 0.1589, 0.25], ["H", "8f", 0.0269, 0.2384, 0.8618], ["I", "8f", 0.1889, 0.4674, 0.704], ["O", "4e", 0, 0.8338, 0.25], ["O", "8f", 0.0816, 0.3372, 0.0926], ["O", "8f", 0.1437, 0.0667, 0.621], ["O", "8f", 0.183, 0.4132, 0.5001]], "relaxed_in": "r²SCAN", "starting_structure": "a measured one from the Crystallography Open Database"}, "values": {"filled_shells": {"H 1s": {"electrons_per_atom": 0.4, "centre_eV": -6.52, "lower_mark_eV": -7.1, "upper_mark_eV": -3.3}, "I 5p": {"electrons_per_atom": 2.3, "centre_eV": -4.73, "lower_mark_eV": -6.8, "upper_mark_eV": -2.4}, "O 2p": {"electrons_per_atom": 5.0, "centre_eV": -2.08, "lower_mark_eV": -5.5, "upper_mark_eV": -0.5}}, "shares_within_0.3_eV_of_the_valence_band_top_percent": {"O 2p": 86, "I 5p": 5, "the rest": 8}, "shares_within_0.3_eV_of_the_conduction_band_bottom_percent": {"I 5p": 53, "O 2p": 29, "Sr 4d": 2, "the rest": 15}, "shares_of_the_highest_filled_state_percent": {"O 2p": 81, "I 5p": 8, "the rest": 11}, "shares_of_the_lowest_empty_state_percent": {"I 5p": 54, "O 2p": 27, "Sr 4d": 2, "H 1s": 1, "the rest": 16}}, "ground_state": {"method": "r²SCAN", "program": "our DFT code", "energy_above_hull_meV_per_atom": 5, "magnetic_order": "none"}, "run_times": {"this_property": ["Our DFT code, r²SCAN single point with density of states, 2 runs (24 atoms, 5×5×5 k-mesh, 10×10×10 k-mesh for the density of states): 71 to 74 s each on 16 vCPUs (AMD EPYC).", "Of these, the runs added for the analysis of the shells (methods run: r²SCAN) used 20 vCPU-minutes.", "Of these, the runs added for the analysis of the band edges (methods run: r²SCAN) used 19 vCPU-minutes.", "A calculation may also rest on runs that weren't added for it."]}}